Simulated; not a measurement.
{"formula": "Y6Mg3Zn", "space_group": "P2_1/m", "property": "relaxed structure and formation energy", "method": {"name": "r²SCAN", "program": "dft", "known_error": "On alloys and other crystals with few anions or none in our tests, it missed measured formation enthalpies by 0.05 eV per atom and volumes by 1.5% on average. Its competing phases and elements may have used any of our builds. Put on one zero, their energies agreed within 0.13 meV per atom in nine of ten, but about one magnetic run in fifty ended in another state."}, "notes": ["A learned potential took the relaxation's first steps, and DFT finished it. No distortion of lower symmetry was looked for, except any that an order of spins or orbitals brings, so the crystal may be unstable against one.", "The hull is built from a list of measured and predicted phases of these elements, in the same method. Most of those were relaxed by a learned potential and then loosely by DFT, which in a few left the potential's cell as it was.", "In our tests the cohesive energies of 22 transition metals missed by 0.4 eV per atom on average, and a compound carries its elements' errors in proportion.", "The states at the Fermi level are averaged over about 0.1 eV.", "A label such as Y1 counts that element's sites, in the structure's order.", "The formation energy is relative to hcp Y (ferromagnetic in r²SCAN, unlike the real metal; the moments lower that metal by about 40 meV per Y atom), hcp Mg and hcp Zn.", "Our list of phases has no other structure of this formula, so none was compared."], "caution": "Some of these results are doubtful; see the notes after them.", "structure": {"cell": {"a": 9.235, "b": 5.397, "c": 11.818, "beta": 109.2}, "sites": [["Y", "2e", 0.034, 0.25, 0.4145], ["Y", "2e", 0.2713, 0.25, 0.0051], ["Y", "2e", 0.3594, 0.25, 0.3351], ["Y", "2e", 0.4064, 0.25, 0.6381], ["Y", "2e", 0.6504, 0.25, 0.1821], ["Y", "2e", 0.8289, 0.25, 0.832], ["Mg", "2e", 0.1028, 0.25, 0.7195], ["Mg", "2e", 0.7303, 0.25, 0.5261], ["Mg", "2e", 0.9721, 0.25, 0.123], ["Zn", "2e", 0.5444, 0.25, 0.9043]], "relaxed_in": "r²SCAN", "before_relaxation": {"source": "a calculated one from the Alexandria database", "space_group": "P2_1/m", "cell": {"a": 9.223, "b": 5.385, "c": 11.754, "beta": 108.92}, "sites": [["Y", "2e", 0.0361, 0.25, 0.4138], ["Y", "2e", 0.2666, 0.25, 0.0052], ["Y", "2e", 0.358, 0.25, 0.3357], ["Y", "2e", 0.4127, 0.25, 0.6372], ["Y", "2e", 0.6489, 0.25, 0.1865], ["Y", "2e", 0.8309, 0.25, 0.828], ["Mg", "2e", 0.1089, 0.25, 0.7183], ["Mg", "2e", 0.7305, 0.25, 0.5223], ["Mg", "2e", 0.9682, 0.25, 0.1206], ["Zn", "2e", 0.5455, 0.25, 0.9081]]}}, "values": {"formation_energy_eV_per_atom": -0.095, "energy_above_hull_meV_per_atom": 54, "cohesive_energy_eV_per_atom": 3.23, "band_gap_eV": 0.0, "states_at_fermi_level_per_eV_per_atom": 0.94, "unenhanced_sommerfeld_coefficient_mJ_per_K2_per_mol_of_atoms": 2.23, "density_g_per_cm3": 4.01, "volume_Å3_per_atom": 27.82, "magnetic_order": "ferromagnetic", "kind_of_order_is_decided_in_this_method": false, "net_moment_μB_per_formula_unit": 1.28, "dimensions_of_bonding": 3, "is_polar": false, "nearest_neighbours_Å": {"Y–Zn": 2.98, "Y–Mg": 3.17}, "neighbours": {"Y1": "7 Mg at 3.17 to 3.47 Å and 5 Y at 3.43 to 3.70 Å [anticuboctahedron]", "Y2": "3 Zn (1 at 3.12 and 2 at 3.18 Å), 4 Mg (1 at 3.22, 1 at 3.48 and 2 at 3.52 Å) and 6 Y (1 at 3.44, 2 at 3.61 and 3 at 3.71 Å)", "Y3": "4 Mg (2 at 3.40, 1 at 3.43 and 1 at 3.63 Å) and 8 Y at 3.41 to 3.71 Å", "Y4": "1 Zn at 2.98 Å, 4 Mg (1 at 3.25, 2 at 3.32 and 1 at 3.65 Å) and 6 Y (2 at 3.41, 1 at 3.46 and 3 at 3.58 Å)", "Y5": "3 Zn (1 at 3.10 and 2 at 3.22 Å), 4 Mg (1 at 3.27, 2 at 3.48 and 1 at 3.89 Å) and 7 Y at 3.44 to 3.71 Å", "Y6": "1 Zn at 3.02 Å, 5 Mg at 3.21 to 3.42 Å and 4 Y (2 at 3.46 and 2 at 3.61 Å)", "Mg1": "8 Y at 3.17 to 3.48 Å and 3 Mg (1 at 3.45 and 2 at 3.48 Å)", "Mg2": "11 Y at 3.32 to 3.89 Å and 1 Mg at 3.45 Å [anticuboctahedron]", "Mg3": "9 Y at 3.21 to 3.63 Å and 2 Mg at 3.48 Å", "Zn": "8 Y at 2.98 to 3.22 Å [cube]"}, "shortest_distances_of_other_pairs_Å": {"Zn–Zn": 3.78, "Mg–Zn": 3.94}, "lowest_mixture_of_other_formulas": [{"formula": "YMg", "space_group": "Pm-3m", "share_of_atoms": 0.6, "formation_energy_eV_per_atom": -0.112, "structure_is_from": "the Materials Project"}, {"formula": "Y2Zn", "space_group": "Pnma", "share_of_atoms": 0.3, "formation_energy_eV_per_atom": -0.273, "structure_is_from": "OQMD"}, {"formula": "Y", "share_of_atoms": 0.1}], "energy_above_that_mixture_meV_per_atom": 54}, "notes_on_the_results": {"notes": ["The magnetic order is undecided, since the lowest states are too close to rank with confidence. DFT often gives a metal weak moments that the real one lacks, so this one's may not be real."]}, "run_times": {"relaxation_and_ground_state": ["The learned potential PET-MAD, first guess at the structure, which DFT may not use (20 atoms): 11 s on 4 vCPUs (Intel Xeon).", "r²SCAN single point (20 atoms, 18 k-points, spin-polarised): 51 s on 4 vCPUs (Intel Xeon).", "r²SCAN single point, 30 runs: from 12 s (20 atoms, 60 k-points, light settings) to 4.5 min (40 atoms, 35 k-points, spin-polarised, light settings) on 16 vCPUs, summing to 51 min.", "r²SCAN relaxation (20 atoms, 72 k-points, spin-polarised, 5 steps): 3.5 min on 16 vCPUs (Intel Xeon).", "r²SCAN single point with band energies (20 atoms, 168 k-points, bands at 133 k-points, spin-polarised): 2.1 min on 16 vCPUs (Intel Xeon).", "Together these used 15 vCPU-hours."]}}